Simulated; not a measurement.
{"formula": "CaMnIrSi2", "space_group": "I-4m2", "property": "band gap", "method": {"name": "HSE06, without phonons or spin–orbit coupling", "program": "dft", "known_error": "In our tests HSE06 closed several narrow gaps, of up to 0.3 eV, and an optical one of 0.75 eV. A zero can also be false where the real crystal has a lower symmetry."}, "notes": ["The remaining notes are on the crystal's structure and ground state.", "r²SCAN can give a metal moments that are too large, or that the real one lacks, and can choose the wrong order."], "values": {"band_gap_eV": 0.0}, "structure": {"cell": {"a": 3.988, "c": 10.387}, "sites": [["Ca", "2a", 0, 0, 0], ["Mn", "2c", 0, 0.5, 0.25], ["Ir", "2d", 0, 0.5, 0.75], ["Si", "4e", 0, 0, 0.3803]], "relaxed_in": "r²SCAN", "starting_structure": "a calculated one from the Alexandria database"}, "ground_state": {"method": "r²SCAN", "program": "dft", "energy_above_hull_meV_per_atom": 0, "band_gap_eV": 0.0, "band_gap_with_spin_orbit_eV": 0.0, "magnetic_order": "ferromagnetic"}, "notes_on_the_results": {"notes": ["Neither spin has a gap at the Fermi level in HSE06."]}, "run_times": {"this_property": ["HSE06 single point with band energies (5 atoms, 243 k-points, bands at 10 k-points, spin-polarised): 3.1 min on 16 vCPUs (AMD EPYC).", "HSE06 single point (5 atoms, 243 k-points, spin-polarised): 59 s on 16 vCPUs (AMD EPYC).", "Together these used 65 vCPU-minutes."]}}